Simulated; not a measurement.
{"formula": "LaTaO4", "space_group": "Pbca", "property": "orbital make-up of the electronic states", "method": {"name": "r²SCAN, with Löwdin's projections of the states", "program": "our DFT code", "known_error": "In our tests on 61 crystals, our DFT code and VASP agreed within 0.05 eV on a centre and 1 point on a share nine times in ten, but another choice of orbitals often changes a share by 10 to 60% of itself, and typically moves a centre by 0.1 eV, or by 0.3 for an early metal's d and 0.7 for a metal's p."}, "notes": ["Our DFT code projects the states on free atoms' orbitals, made orthogonal by Löwdin's method, and our own script averages over energy, so counts and shares are approximate.", "A shell's centre is the mean energy of the middle 80% of its filled states, over all its element's atoms, and its marks are the means around their 10% and 90% points. Its count includes its share of the bonds, so a formally empty shell has one too.", "What a shell has below the lowest energy that is counted, as in the 2s bands of N, O and F, is left out, so its count can be short.", "Energies are from the valence-band top, and states are counted down to −12 eV. A shell may have gaps between its marks, so its centre is a mean and needn't be a level. Weight in a distant band can pull a mark far out, and the centre too.", "The shares of the highest filled and the lowest empty state are means over any states that are degenerate with them. Those within 0.3 eV can differ, since a flatter band nearby can outweigh that state.", "The rest of the states lies in shells that aren't named, such as most elements' outer s, or in no orbital, as between the atoms. Most metals' empty p shells aren't projected on, so their neighbours' counts and shares take in part of that weight.", "The d shell of La is wide enough to take in part of the neighbours' states, so its weight in the filled states can be too high.", "The f shell of La is empty in the free atom, so its count is mixed in from other states, and its weight in the filled states depends much on the projection.", "These states are calculated without spin–orbit coupling, which would split Ta 5d.", "The remaining notes are on the crystal's structure and ground state.", "A real form can lie above another if it is made at high pressure or temperature. DFT can also misrank two forms, as r²SCAN puts rutile above anatase, and hcp Co above bcc.", "In a wide-gap oxide of Ti, V, Nb, Ta, Mo or W, the gap in r²SCAN is typically 0 to 15% below the measured edge of absorption, by our tests."], "values": {"filled_shells": {"La 5d": {"electrons_per_atom": 1.1, "centre_eV": -2.59, "lower_mark_eV": -4.1, "upper_mark_eV": -0.9}, "La 4f": {"electrons_per_atom": 0.2, "centre_eV": -1.58, "lower_mark_eV": -3.4, "upper_mark_eV": -0.5}, "Ta 5d": {"electrons_per_atom": 2.3, "centre_eV": -3.62, "lower_mark_eV": -5.1, "upper_mark_eV": -1.9}, "O 2p": {"electrons_per_atom": 4.9, "centre_eV": -2.12, "lower_mark_eV": -4.3, "upper_mark_eV": -0.5}}, "shares_within_0.3_eV_of_the_valence_band_top_percent": {"O 2p": 95, "La 4f": 1, "La 5d": 1, "the rest": 2}, "shares_within_0.3_eV_of_the_conduction_band_bottom_percent": {"Ta 5d": 92, "O 2p": 5, "La 4f": 1, "La 5d": 1, "the rest": 1}, "shares_of_the_highest_filled_state_percent": {"O 2p": 97, "La 5d": 1, "the rest": 3}, "shares_of_the_lowest_empty_state_percent": {"Ta 5d": 96, "O 2p": 3, "La 4f": 1, "La 5d": 1}}, "structure": {"cell": {"a": 7.523, "b": 7.962, "c": 11.1}, "sites": [["La", "8c", 0.247, 0.1275, 0.0262], ["Ta", "8c", 0.0003, 0.6156, 0.7503], ["O", "8c", 0.0021, 0.1265, 0.2472], ["O", "8c", 0.07, 0.122, 0.5801], ["O", "8c", 0.0685, 0.6266, 0.5793], ["O", "8c", 0.2499, 0.126, 0.8067]], "relaxed_in": "r²SCAN", "starting_structure": "a calculated one from the Materials Project"}, "ground_state": {"method": "r²SCAN", "program": "our DFT code", "energy_above_hull_meV_per_atom": 19, "magnetic_order": "none"}, "notes_on_the_results": {"notes": ["The remaining notes are on the crystal's structure and ground state.", "The crystal's structure is within 0.1 Å of space group Pbcm.", "The crystal lies 19 meV per atom above another structure of this formula, a measured one (COD 1528966) in space group P2_1/c."]}, "run_times": {"this_property": ["Our DFT code, r²SCAN single point with density of states (48 atoms, 48 k-points, 280-point k-mesh for the density of states): 2.1 min on 16 vCPUs (AMD EPYC)."]}}